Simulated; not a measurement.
{"formula": "Eu3Ti2O5", "space_group": "Immm", "property": "magnetic ground state among collinear orders", "method": {"name": "r²SCAN+U (U = 1.4 eV on Ti)", "program": "dft", "known_error": "On oxides and halides with a U in our tests, it told rightly whether a magnet has a net moment or is an antiferromagnet in 158 of 184, missed measured ordered moments by 0.3 μB on average, and gave an order to 10 of 11 that really have none. Its competing phases and elements may have used any of our builds. Put on one zero, their energies agreed within 0.13 meV per atom in nine of ten, but about one magnetic run in fifty ended in another state."}, "notes": ["The moments are spins alone, and a site's is that within a sphere whose radius is about 0.4 of its atom's shortest bond.", "A label such as Eu1 counts that element's sites, in the structure's order.", "The polarisation is averaged over about 0.1 eV.", "Eu's filled 4f levels lie too high, and can add states of one spin at the Fermi level, so the polarisation may be far too large.", "r²SCAN puts Eu's filled 4f levels too high, which narrows the gap of a compound of divalent Eu or closes it, and its volume can be 5% too small."], "caution": "Some of these results are doubtful; see the notes after them.", "structure": {"cell": {"a": 3.549, "b": 3.95, "c": 20.474}, "sites": [["Eu", "2a", 0, 0, 0], ["Eu", "4i", 0, 0, 0.1864], ["Ti", "4i", 0, 0, 0.4029], ["O", "2c", 0.5, 0.5, 0], ["O", "4i", 0, 0, 0.3062], ["O", "4j", 0.5, 0, 0.0959]], "relaxed_in": "r²SCAN+U (U = 1.4 eV on Ti)", "starting_structure": "a calculated one from the Open Quantum Materials Database"}, "values": {"magnetic_order": "ferromagnetic", "kind_of_order_is_decided_in_this_method": true, "net_moment_μB_per_formula_unit": 21.58, "magnetisation_T": 1.75, "site_moments_μB": {"Eu1": 6.67, "Eu2": 6.62, "Ti": 0.28, "O1": -0.05, "O2": -0.06, "O3": -0.05}, "spin_polarisation_at_fermi_level_percent": 66, "list_of_orders": [{"order": "parallel spins", "energy_meV_per_magnetic_atom": 0}, {"order": "spins opposed in none of the Ti–Ti pairs at 3.55 Å, none at 3.98 Å, all at 6.80 Å and all of the Eu1–Eu2 pairs at 3.82 Å", "energy_meV_per_magnetic_atom": 5.2}, {"order": "spins opposed in none of the Ti–Ti pairs at 3.55 Å, none at 3.98 Å, all at 6.80 Å and none of the Eu1–Eu2 pairs at 3.82 Å", "energy_meV_per_magnetic_atom": 5.9}]}, "ground_state": {"method": "r²SCAN+U", "program": "dft", "energy_above_hull_meV_per_atom": 40}, "notes_on_the_results": {"notes": ["By their coarse meshes of k-points, the list's energies can be several meV off.", "The lowest calculated mixture of competing phases rests on the fitted energy of Ti, with which that metal's compounds are usually off by 0.1 eV for each of its atoms, and seldom by over 0.3. Alloys and other metal-rich compounds of Ti are left out in r²SCAN+U, and one of them might lower the mixture.", "The pairs that O bridges at over 140° are Eu–O–Eu at 5.21 Å (178°) and 5.31 Å (173 to 180°).", "This is the lowest state found from 34 collinear starts. The list's distances and energies, per Eu, are from rougher runs with fewer k-points, on the structure relaxed from parallel spins. With the two compared states relaxed and with the full k-points, the best other state (spins opposed in none of the Ti–Ti pairs at 3.55 Å, none at 3.98 Å, all at 6.80 Å and none of Eu1–Eu2 at 3.82 Å) lies 4.7 meV per Eu higher. The list leaves out further states, from +7.5 up.", "The electrons with a U may settle in several states, and this is the lowest that a search found in this cell.", "The crystal comes out as a metal with its U, which suits insulators: a U favours moments, and an order of charges or orbitals that would open a gap can be missed."]}}